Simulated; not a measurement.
{"formula": "NaAgFeF6", "space_group": "P4_2nm", "property": "Bader charges", "method": {"name": "r²SCAN+U (U = 2.5 eV on Fe), with Bader's analysis of the density", "program": "our DFT code", "known_error": "In our tests on over 100 crystals, our DFT code's and VASP's mean charges of an element differed by 0.01 e in the median, and by about 0.3 e at most, in perchlorates, where our DFT code's match a calculation with all the electrons."}, "notes": ["A Bader charge is not an oxidation state: in a salt it's usually smaller, and in an alloy it also counts how the atoms share the space.", "Our own script averages the atoms' charges, and gives any maximum of the density on a bond between two like atoms of a non-metal or metalloid to those atoms.", "The remaining notes are on the crystal's structure and ground state.", "r²SCAN+U can choose the wrong magnetic order, or give one to a crystal that really has none."], "caution": "The crystal's structure or ground state is in some doubt; see the notes after the results.", "values": {"mean_charges_e": {"Na": 0.91, "Ag": 1.3, "Fe": 2.15, "F": -0.73}, "mean_basin_volumes_Å3": {"Na": 8.0, "Ag": 15.6, "Fe": 7.2, "F": 14.8}}, "structure": {"cell": {"a": 4.875, "c": 10.086}, "sites": [["Na", "2a", 0, 0, 0], ["Ag", "2a", 0, 0, 0.329], ["Fe", "2a", 0, 0, 0.6636], ["F", "4c", 0.1855, 0.1855, 0.5221], ["F", "4c", 0.1955, 0.1955, 0.8114], ["F", "4c", 0.2244, 0.2244, 0.1671]], "relaxed_in": "r²SCAN+U (U = 2.5 eV on Fe)", "starting_structure": "a calculated one from the Alexandria database"}, "ground_state": {"method": "r²SCAN+U", "program": "our DFT code", "energy_above_hull_meV_per_atom": 29, "magnetic_order": "ferrimagnetic"}, "notes_on_the_results": {"notes": ["The remaining notes are on the crystal's structure and ground state.", "The crystal has moments on Ag, which has no U, and in our tests on such compounds the gap in r²SCAN+U was typically a third of HSE06's."]}, "run_times": {"this_property": ["Our DFT code, r²SCAN+U single point with Bader charges (18 atoms, 192 k-points, spin-polarised): 65 s on 16 vCPUs (Intel Xeon)."]}}